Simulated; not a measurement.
{"formula": "Mn2Cm3Sb3O14", "space_group": "R-3m", "property": "refractive index and optical absorption", "method": {"name": "r²SCAN+U by independent particles, moved to HSE06's gap, without excitons, local fields, phonons or spin–orbit coupling", "program": "dft", "known_error": "We have no test on magnets, and in our tests on 54 other crystals with direct gaps over 1.2 eV, it missed the refractive index measured below the gap by 3% on average."}, "notes": ["The onsets share the error of HSE06's gap. We have no test on such magnets, and in our tests on four magnetic dioxides of actinides HSE06 missed the measured gap by 0.3 eV on average.", "The remaining notes are on the crystal's structure and ground state.", "Nearly all the compounds of Cm from which the hull is built are copies of like elements' compounds, so a missing competing phase is likelier than usual.", "In our tests on oxides, the gap in r²SCAN with a U missed measured ones by 0.5 eV on average, and was about as often too wide as too narrow.", "r²SCAN+U can choose the wrong magnetic order, or give one to a crystal that really has none."], "caution": "Some of these results are doubtful; see the notes after them.", "values": {"refractive_index_at_long_wavelengths": 2.03, "electronic_permittivity": 4.13, "refractive_index_at_589_nm": 2.08, "refractive_index_at_589_nm_by_polarisation": {"across c": 2.08, "along c": 2.09}, "birefringence_at_long_wavelengths": 0.008, "birefringence_at_589_nm": 0.01, "abbe_number": null, "onset_of_direct_absorption_at_1_per_μm_eV": 3.22, "onset_above_band_gap_eV": 0.98, "onset_of_direct_absorption_at_10_per_μm_eV": 4.97, "direct_absorption_at_589_nm_per_μm": 0, "efficiency_of_an_ideal_solar_cell_0.5_μm_thick_by_direct_absorption_percent": 4.1}, "structure": {"cell": {"a": 7.487, "c": 17.613}, "sites": [["Mn", "3a", 0, 0, 0], ["Mn", "3b", 0, 0, 0.5], ["Cm", "9d", 0.5, 0, 0.5], ["Sb", "9e", 0.5, 0, 0], ["O", "6c", 0, 0, 0.115], ["O", "18h", 0.1325, 0.8675, 0.6859], ["O", "18h", 0.149, 0.851, 0.4429]], "relaxed_in": "r²SCAN+U (U = 1.7 eV on Mn)", "starting_structure": "a guess, made by putting other elements into another crystal's structure, with its cell estimated from like compounds, by learned potentials and a fit to DFT's volumes"}, "ground_state": {"method": "r²SCAN+U", "program": "dft", "energy_above_hull_meV_per_atom": 0, "magnetic_order": "ferrimagnetic", "kind_of_order_is_decided_in_this_method": false}, "notes_on_the_results": {"notes": ["Every transition is moved up by 0.88 eV, which makes the least direct gap 2.27 eV, as in HSE06. The band gap in HSE06 is 2.24 eV, and without phonons nothing is absorbed between the two.", "The transition across r²SCAN+U's least direct gap, at Γ, is forbidden or nearly so: its Kane energy 2|p|²/m is under 0.01 eV. The first transition at that point whose mean Kane energy is 1 eV or more lies 2.68 eV higher.", "Direct absorption that is under 1 per μm, but can still matter in a thick piece, begins at the least direct gap of 2.27 eV.", "Some polarisation reaches 1 per μm at 3.14 eV, and at 3.31 eV all of them do, a spread of 0.17 eV. By axis, it is first reached at 3.24 eV across c and 3.20 eV along c.", "Up to 9 eV, the mean ε₂, smoothed by 0.1 eV, has a peak of 3.7 at 8.0 eV.", "The mean index rises by 0.0442 from 656 to 486 nm, for an Abbe number of 24.5, which doesn't count, since the crystal absorbs at or near those wavelengths.", "Sunlight (AM1.5G) offers 9.9 mA/cm² above the band gap of 2.24 eV, of which a film 500 nm thick on a mirror, with no reflection at its front, absorbs 2.3. With only the radiative loss of a perfect absorber with that gap, a film's efficiency would be 4.1%.", "In a magnet one shift for all transitions is crude, and those within an ion's own shell, which colour many such crystals, are missing. If p, d or f levels of Cm and Sb form a band edge, spin–orbit coupling mixes them, which can brighten a weak or forbidden transition, though not one that parity forbids, and can shrink the spread between polarisations. r²SCAN+U misplaces the f levels of Cm, so the transitions from or to them are unreliable.", "The order of its spins splits polarisations that the given structure makes alike, so the spread of the onsets is unsure, and the birefringence may owe something to that order.", "The remaining notes are on the crystal's structure and ground state.", "The magnetic order is undecided, since the lowest states are too close to rank with confidence."]}, "run_times": {"this_property": ["HSE06 single point with band energies (22 atoms, 3×3×3 k-mesh, bands at 5 k-points, spin-polarised): 5.7 min on 16 vCPUs (Intel Xeon).", "r²SCAN+U single point with independent-particle optics, 2 runs (22 atoms, 5×5×5 k-mesh, spin-polarised): 2.0 min (1 k-point for the optics, 75 empty bands) and 24 min (109 empty bands, k·p interpolation between the k-points) on 16 vCPUs (Intel Xeon).", "Together these used 8.5 vCPU-hours."]}}